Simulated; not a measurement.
{"formula": "Ti4AgIn5", "space_group": "P4/mmm", "property": "surface energy and work function", "of": {"face": "(0 0 1)", "terminations": ["Ag, with In at 2.15 Å beneath it as cut", "In, with Ti at 2.10 Å, In at 4.24 Å and Ti at 6.36 Å beneath it as cut"]}, "method": {"name": "r²SCAN on a slab", "program": "dft", "known_error": "In our r²SCAN tests on four faces of Fe and Ni, work functions were 0.25 to 1.0 eV too low, and Fe's mean surface energy matched measurement; other magnets' are untested."}, "notes": ["The slab was started in the crystal's magnetic order, and no other was tried at the face.", "The surface stress is rough: in our test on one face of a metal, it went from 0.8 to 1.9 N/m with the mesh and the thickness.", "The moments are sizes, for each element's outermost atoms, however deep those lie. Each is within a sphere whose radius is about 0.4 of its atom's shortest bond, so a change in that bond at the face changes the value by that alone.", "The cut breaks 44.3 Ag–In (3.03 Å) bonds per nm², for the two new faces together.", "The slab's two sides differ, so its energy and stress are their means, and any pair of numbers is in the order of the terminations.", "The slab is bare and stoichiometric. A learned potential (PET-OMat) chose its cut and starting positions, from which r²SCAN relaxed it, with its middle held. A reconstruction may have been missed, and no other thickness was tried."], "caution": "The crystal's structure or ground state is in some doubt; see the notes after the results.", "values": {"mean_surface_energy_J_per_m2": 0.94, "work_function_eV": [4.13, 4.07], "mean_tensile_surface_stress_averaged_over_directions_N_per_m": 0.4, "outer_atoms_move_out_from_slab_middle_A": [{"Ag": -0.14}, {"In": -0.07}], "moment_within_spheres_of_topmost_atoms_μB": [{"Ti": 0.65}, {"Ti": 0.38}], "their_moment_within_spheres_in_the_crystal_μB": [{"Ti": 0.71}, {"Ti": 0.71}]}, "structure": {"cell": {"a": 3.004, "c": 21.314}, "sites": [["Ti", "2g", 0, 0, 0.1996], ["Ti", "2g", 0, 0, 0.3994], ["Ag", "1a", 0, 0, 0], ["In", "1d", 0.5, 0.5, 0.5], ["In", "2h", 0.5, 0.5, 0.101], ["In", "2h", 0.5, 0.5, 0.2998]], "relaxed_in": "r²SCAN", "starting_structure": "a calculated one from the Alexandria database", "slab": {"atoms": 20, "thickness_A": 21.3, "surface_cell": {"a": 4.25, "b": 4.25, "gamma": 90.0}}}, "ground_state": {"method": "r²SCAN", "program": "dft", "energy_above_hull_meV_per_atom": 27, "magnetic_order": "antiferromagnetic"}, "notes_on_the_results": {"notes": ["The remaining notes are on the crystal's structure and ground state.", "Only some starts reach its moments, and DFT often gives such a metal moments that the real one lacks, so this one's may not be real."]}, "run_times": {"this_property": ["The learned potential PET-OMat, first guess at the structure, which DFT may not use (20 atoms): 6 s on 4 vCPUs (AMD EPYC).", "The learned potential PET-OMat, screening and relaxations of candidate slabs, 5 runs: from 9 s (at most 96 atoms) to 2.0 min (at most 96 atoms, 7 faces) on 16 vCPUs, summing to 4.7 min.", "r²SCAN relaxation in a fixed cell, 4 runs (spin-polarised, cell with vacuum): from 27 s (20 atoms, 81 k-points, 4 steps) to 20 min (80 atoms, 12 k-points, 6 steps) on 16 vCPUs (Intel Xeon), summing to 31 min.", "r²SCAN relaxation in a fixed cell (80 atoms, 12 k-points, spin-polarised, cell with vacuum, 5 steps): 7.0 min on 32 vCPUs (Intel Xeon).", "r²SCAN single point, 8 runs (spin-polarised): from 69 s (20 atoms, 169 k-points, cell with vacuum) to 22 min (80 atoms, 27 k-points, cell with vacuum) on 16 vCPUs, summing to 60 min.", "r²SCAN single point, with its SCF unconverged, 2 runs (80 atoms, 27 k-points, spin-polarised, cell with vacuum): 2.8 to 5.3 h each on 32 vCPUs (Intel Xeon).", "r²SCAN single point, out of memory (80 atoms, 27 k-points, spin-polarised, cell with vacuum): 5 s on 32 vCPUs (Intel Xeon).", "Together these used 291 vCPU-hours.", "These runs were for 5 cuts of its faces together."]}}